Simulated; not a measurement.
{"formula": "Ca2Zn3Ga4Al", "space_group": "P-4m2", "property": "optical response and colour of a metal", "method": {"name": "r²SCAN", "program": "dft", "known_error": "In our tests on 21 metals, its reflectance near 633 nm missed the measured one by 4 percentage points in the median, but by 19 to 28 in copper, TiN and AuAl₂, and in an earlier test by 38 in VN."}, "notes": ["The spectrum is that of independent particles, without local fields or spin–orbit coupling. The free electrons' damping isn't calculated, but taken as 0.1 eV. The transitions between bands are smeared by 0.1 eV, and their lifetimes, which would smooth peaks and dips, are left out.", "A reflectance is a flat surface's at normal incidence, and the colour is that of its mirror reflection in daylight. They and ε are means over polarisations. The film is free-standing and has that mean ε, and the sunlight is AM1.5G. The sphere is far smaller than the wavelength, and a value for a range is a mean over photon energy. The dip is the lowest clear local minimum from 390 to 750 nm, and its place is only rough.", "The lowest plasmon is taken as the first energy at which ε₁ rises through zero with an ε₂ under 2, or under 5 if that zero is sharp. The strongest peak of energy loss can lie far higher. Over 8 eV ε₁ often grazes zero, so the plasmon can be many eV wide, and another zero could have counted. Its energy hasn't been tested against measurement."], "structure": {"cell": {"a": 4.114, "c": 11.142}, "sites": [["Ca", "2g", 0, 0.5, 0.2524], ["Zn", "1a", 0, 0, 0], ["Zn", "2g", 0, 0.5, 0.639], ["Ga", "1c", 0.5, 0.5, 0.5], ["Ga", "1d", 0, 0, 0.5], ["Ga", "2g", 0, 0.5, 0.8592], ["Al", "1b", 0.5, 0.5, 0]], "relaxed_in": "r²SCAN", "starting_structure": "a calculated one from the Alexandria database"}, "values": {"unscreened_plasma_energy_of_free_electrons_eV": 5.43, "least_unscreened_plasma_energy_over_polarisations_eV": 3.52, "polarisation_of_plasmon_and_onset": "across c", "lowest_plasmon_eV": 13.18, "interband_onset_eV": null, "reflectance_percent": {"450 nm": 55, "550 nm": 57, "633 nm": 57, "650 nm": 57}, "permittivity_at_633_nm": {"ε1": 2.4, "ε2": 27}, "dip_in_reflectance": {"wavelength_nm": 480, "reflectance_percent": 53}, "interband_ε2": {"0.5 eV": 31, "0.75 eV": 24, "1 eV": 17, "1.25 eV": 14, "1.5 eV": 18, "2 eV": 26, "3 eV": 21, "5 eV": 5.6}, "colour_CIELAB": {"L*": 80, "a*": 0, "b*": 2, "C*": 2}, "sunlight_absorbed_by_an_opaque_piece_percent": 41, "daylight_through_a_10_nm_film_percent": 19, "width_of_hyperbolic_range_eV": 0.0, "absorption_of_a_small_sphere_in_water_um2_per_um3": {"400 to 700 nm": 11, "700 to 1350 nm": 5.9}, "mean_interband_ε2_from_800_to_2500_nm": 20}, "ground_state": {"method": "r²SCAN", "program": "dft", "energy_above_hull_meV_per_atom": 8, "magnetic_order": "none"}, "notes_on_the_results": {"notes": ["The free electrons' plasma energy is 5.43 eV (6.2 across c and 3.5 along c). The plasmon is given for light polarised across c, where the crystal conducts best. That polarisation's ε₁ first rises through zero at 1.42 eV, but with an ε₂ of 17 that is too damped to count as a plasmon. The lowest zero that is sharp, or has little loss, is the plasmon at 13.18 eV.", "Up to 8 eV, the mean ε₂ of the transitions between bands has a local peak of 27 at 1.9 eV. For light polarised across c, the ε₂ of the transitions between bands is already over 1 at 0.3 eV, the lowest energy that is looked at, so no onset is given. A clear window, in which it stays under 1 just above the plasmon, is looked for only where the plasmon lies under 5 eV.", "At 633 nm, by axis, ε is −0.25 + 27i across c and 7.7 + 27i along c. Depending on the polarisation, it reflects 59% across c and 55% along c, a contrast of 4 points.", "Between 0.5 and 5 eV, a small sphere of it in water absorbs with its most prominent peak at 1.32 eV, where its cross-section for each volume is 7.5 μm² per μm³ and ε is −3.8 + 15i for the polarisation that absorbs most. By 5 eV that cross-section has risen further, to 75. The sphere's plasmon needs ε₁ near −3.5 and a small ε₂.", "From 1.96 eV to 2.60 eV, ε₁ is negative for one polarisation and positive for another, and that is the widest of several such stretches. But to count as hyperbolic it has to be larger in size than ε₂ in both, and no such range is 0.05 eV wide. Within that stretch it comes nearest at 2.31 eV, where ε is −4.0 + 21i across c and 5.0 + 26i along c."]}, "run_times": {"this_property": ["r²SCAN single point with independent-particle optics (10 atoms, 324 k-points, 162-point k-mesh for the optics, 122 bands, k·p interpolation between the k-points): 95 s on 4 vCPUs (AMD EPYC)."]}}